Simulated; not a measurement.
{"title": "Diffusion of Pt through RuAl, by Ru vacancies", "series": ["Guests in RuAl, on the Ru site", "Pt in intermetallic compounds, on a host atom's site"], "method": "Plane-wave PAW DFT in our DFT code, in a neutral periodic cell of the ideal crystal, of fixed size, at 0 K, with no zero-point energy or spin–orbit coupling. The learned potential PET-MAD-S 1.6 proposed starting structures, and gives none of the values. r²SCAN relaxed them with quicker settings: a 2×2×2 k-mesh, a smearing of 0.2 eV, coarser grids, larger cores for a host's late metals, and plane waves that fade out around 390 eV. r²SCAN's energies are single points at those structures, on a 5×5×5 mesh (interpolated from a coarser one) with that cutoff at 570 eV and a search for lower electronic and magnetic states, and are extrapolated from a smearing of 0.1 eV to none. PBEsol, RPBE and optB86b-vdW gave single points on the coarse mesh, with spin only where r²SCAN has moments and with those structures stretched to each one's own lattice, and take r²SCAN's correction for the mesh.", "search": "The potential found 7 forms and tried 34 paths between them. r²SCAN then made 8 relaxations, screened the saddles that could matter by single points, and made 2 climbing-image elastic bands, from bent starts. No saddle's vibrations were calculated. The search allows one vacancy, within 5.4 Å of the guest, and at most one host atom on a wrong site, so it leaves out clusters of vacancies. This is diffusion through the perfect lattice, while in a real film grain boundaries are often much faster.", "definitions": "The migration barrier is the highest saddle of the lowest path found on which the guest can travel without end, over the defect's lowest form. The pair has to travel as a whole, so the vacancy must also get round the guest, or leave it and come back. A binding energy is positive where the two attract. The activation energies are the highest saddle over the lone guest on its site, with and without the cost of making the vacancy, and hold at low temperature while few guests are paired. But where a vacancy costs less than the binding energy, most guests on these sites are paired in equilibrium, so the one with equilibrium vacancies counts from the pair, and equals the migration barrier. Clusters aren't allowed for. A guest that prefers another sort of site has to pay that difference too. A removed host atom goes to a reservoir at either of two limits. Each is where the host meets that pure element (hexagonal close-packed Ru; face-centred cubic Al) or, if that comes first, where the other element's vacancies cost nothing. Each method has its own limits, which are named as in r²SCAN. These are outer bounds, which ignore antisites, the host's other compounds and any that the guest would form. A relaxation volume is by how much the defect would swell a free crystal, and directions are on the conventional cell's three axes.", "known_errors": "Against measurements, the main method's activation energies with equilibrium vacancies, taken at a pure element's chemical potential or midway between the two and not at these records' narrower limits, were 51% off on average (2.25 eV, and at worst 101% too high, for Mo in MoSi₂) for 10 cases in TiC, ZrC, NbC, NiAl, MoSi₂, TiSi₂, CoSi₂ and TiN, and 9 were too high. That misses our mark for the values. The other functionals erred alike. The cell's size and the search's limits explain a part. The rest, which wasn't tested, is probably that real samples are off stoichiometry, and diffuse by clusters of defects or along boundaries. So diffusion in a real film may be many decades faster. The barrier wasn't checked apart from the other terms. In tests, a final mesh 1.6 times as dense moved 9 barriers by 0.01 eV on average (0.4% of their size, and 0.03 eV at most), and 21 vacancies' formation energies by 0.03 eV on average (1.4% of their size, and 0.13 eV at most). Cells of twice the size moved 14 barriers by 0.09 eV on average (3.0% of their size, and 0.39 eV at most), and 12 vacancies' formation energies by 0.07 eV on average (2.3% of their size, and 0.29 eV at most). VASP in our DFT code's place moved 7 barriers by 0.01 eV on average (0.3% of their size, and 0.02 eV at most), and 4 vacancies' formation energies by 0.01 eV on average (0.3% of their size, and 0.02 eV at most). The search can miss a lower path or form. Of 53 routes that a test searched again, twice as hard and with other potentials, 4 ended with a saddle or a resting form over 0.1 eV lower, and 2 with one that much higher, by up to 23% of the barrier. Binding energies are less sure in proportion. The denser mesh moved 7 of them by 0.03 eV on average (9% of their size, and 0.06 eV at most), and the larger cells moved 10 by 0.04 eV (10%, and 0.14 eV at most).", "host": {"name": "RuAl", "structure": "CsCl type", "space_group": "Pm-3m (221)", "r²SCAN lattice constants, Å": [2.983, 2.983, 2.983], "r²SCAN bulk modulus, GPa": 220, "supercell": "108 sites, at least 12.66 Å from their images", "formation energy, eV per atom": {"r²SCAN": -0.71, "PBEsol": -0.63, "RPBE": -0.63, "optB86b-vdW": -0.63}, "r²SCAN mean Bader charges, e": {"Ru": -2.12, "Al": 2.12}, "r²SCAN chemical potentials, in eV from the pure elements'": {"Ru-rich": {"Ru": 0.0, "Al": -1.42}, "Al-rich": {"Ru": -1.42, "Al": 0.0}}}, "values": {"migration barrier, eV": {"r²SCAN": 2.32, "PBEsol": 2.52, "RPBE": 2.21, "optB86b-vdW": 2.3}, "vacancy's formation energy, eV": {"against pure Ru": {"r²SCAN": 1.78, "PBEsol": 1.77, "RPBE": 1.62, "optB86b-vdW": 1.69}, "Ru-rich": {"r²SCAN": 1.78, "PBEsol": 1.77, "RPBE": 1.62, "optB86b-vdW": 1.69}, "Al-rich": {"r²SCAN": 0.35, "PBEsol": 0.51, "RPBE": 0.35, "optB86b-vdW": 0.44}}, "activation energy with equilibrium vacancies, eV": {"Ru-rich": {"r²SCAN": 3.97, "PBEsol": 4.18, "RPBE": 3.71, "optB86b-vdW": 3.88}, "Al-rich": {"r²SCAN": 2.54, "PBEsol": 2.92, "RPBE": 2.44, "optB86b-vdW": 2.62}}, "binding energy of the lowest pair, eV": {"r²SCAN": 0.13, "PBEsol": 0.11, "RPBE": 0.12, "optB86b-vdW": 0.12}, "activation energy at a fixed concentration of vacancies, eV": {"r²SCAN": 2.19, "PBEsol": 2.41, "RPBE": 2.09, "optB86b-vdW": 2.18}, "r²SCAN binding energy of a pair 5.17 Å apart, eV": 0.02, "the path's highest hop that moves the guest": {"in which": "the guest moves 2.98 Å", "its top over the lowest pair, eV": {"r²SCAN": 2.32, "PBEsol": 2.52, "RPBE": 2.18, "optB86b-vdW": 2.3}}, "directions": "That barrier is for travel in all three dimensions.", "agreement": "r²SCAN, PBEsol, RPBE and optB86b-vdW put the migration barrier from 2.21 to 2.52 eV, a spread of 13% of r²SCAN's value."}, "rates": {"about": "Each is log₁₀ of a rate in s⁻¹, as ν exp(−E/kT) with that functional's energy. ν is 2.5 THz, the frequency in a sine-shaped well of the limiting hop's r²SCAN height, length and mass. That leaves out the entropy and the number of equivalent hops, which can add two or more decades, and an error of 0.1 eV is 0.75 decades at 400 °C.", "one pair's passages over the highest saddle": {"100 °C": {"r²SCAN": -18.9, "PBEsol": -21.7, "RPBE": -17.5, "optB86b-vdW": -18.7}, "400 °C": {"r²SCAN": -4.9, "PBEsol": -6.5, "RPBE": -4.2, "optB86b-vdW": -4.8}, "800 °C": {"r²SCAN": 1.5, "PBEsol": 0.5, "RPBE": 2.0, "optB86b-vdW": 1.6}}}, "the lowest form, in r²SCAN": {"form": "The guest is on a site of Ru, 0.0 Å from its centre. Empty site: Ru (3.0 Å from the guest).", "guest's nearest atoms' distances, Å": {"Al": [2.62, 2.62, 2.62, 2.63, 2.64, 2.64, 2.64, 2.64], "Ru": [2.95, 2.95, 2.95, 2.95, 2.99]}, "guest's Bader charge, e": -2.4, "guest's Bader volume, Å³": 25.3, "guest's moment, μB": 0.0, "relaxation volume, Å³": -0.6, "atoms around the guest (x y z from it, Å)": "Al 1.52 -1.52 1.51; Al 1.52 1.52 1.51; Al -1.52 1.52 1.51; Al -1.52 -1.52 1.51; Al -1.52 -1.52 -1.52; Al 1.52 1.52 -1.52; Al 1.52 -1.52 -1.52; Al -1.53 1.52 -1.52; Ru 0.00 2.95 0.01; Ru 2.95 0.00 0.01; Ru 0.00 -2.95 0.01; Ru -2.95 0.00 0.01; Ru 0.00 0.00 -2.99"}, "the highest saddle, in r²SCAN": {"on a hop in which": "the guest moves 2.98 Å", "guest's nearest atoms' distances, Å": {"Al": [2.4, 2.41, 2.41, 2.41]}, "guest's Bader charge, e": -1.91, "guest's Bader volume, Å³": 26.4, "guest's moment, μB": 0.0, "relaxation volume, Å³": 4.3, "atoms around the guest (x y z from it, Å)": "Al 0.00 1.70 -1.70; Al 0.00 -1.71 -1.70; Al 0.00 1.70 1.71; Al 0.00 -1.70 1.70; Ru -1.46 2.93 0.00; Ru 1.46 2.93 0.00; Ru -1.46 0.00 -2.94; Ru 1.46 0.00 -2.94; Ru 1.46 -2.94 0.00; Ru -1.46 -2.94 0.00; Ru 1.46 0.00 2.95; Ru -1.46 0.00 2.95"}, "path": {"about": "Energies here are r²SCAN's with the quicker settings, over form A, which is the lowest with the final ones. These hops can be repeated without end, and each round advances the guest by 2.11 Å along [1 0 -1] on average.", "forms": {"A": {"energy, eV": 0.0, "form": "The guest is on a site of Ru, 0.0 Å from its centre. Empty site: Ru (3.0 Å from the guest)."}, "B": {"energy, eV": 0.13, "form": "The guest is on a site of Ru, 0.01 Å from its centre. Empty site: Ru (4.2 Å from the guest)."}}, "hops": [{"from": "A", "to": "B", "in which": "an atom of Ru moves 2.97 Å", "top, eV": 2.19}, {"from": "B", "to": "A", "in which": "an atom of Ru moves 2.97 Å", "top, eV": 2.19}, {"from": "A", "to": "A", "in which": "the guest moves 2.98 Å", "top, eV": 2.23}]}, "run_times": ["r²SCAN relaxation of the perfect supercell, in our DFT code (108 atoms): 33 s on 16 vCPUs (AMD EPYC).", "r²SCAN single points at the full cutoff, on the fine mesh with a search for lower electronic states, and on the coarse mesh, in our DFT code, 2 runs (107 to 108 atoms): 1,801 to 2,179 s each on 16 vCPUs (AMD EPYC).", "single points in PBEsol, RPBE, optB86b-vdW, in our DFT code, 4 runs (107 to 108 atoms): 176 to 667 s each on 8 vCPUs (AMD EPYC, Intel Xeon).", "relaxations of a reference crystal or molecule in each functional, in our DFT code, 8 runs (1 to 4 atoms): 8 to 22 s each on 8 vCPUs (AMD EPYC, Intel Xeon).", "a search for forms and paths with the learned potential PET-MAD-S 1.6, which only proposes structures (107 atoms): 467 s on 8 vCPUs (AMD EPYC).", "a stretch of the search for the lowest path, which is many r²SCAN relaxations and elastic bands, in our DFT code (107 atoms): 729 s on 16 vCPUs (AMD EPYC).", "r²SCAN single points at the full cutoff, on the fine mesh with a search for lower electronic states, and on the coarse mesh, in our DFT code, 5 runs (107 to 108 atoms): 564 to 1,193 s each on 32 vCPUs (AMD EPYC, Intel Xeon).", "a search for single sites' forms with the learned potential PET-MAD-S 1.6, which only proposes structures, 2 runs (107 to 108 atoms): 89 to 161 s each on 4 vCPUs (AMD EPYC).", "r²SCAN relaxations of one site, in our DFT code, 2 runs (107 to 108 atoms): 47 to 70 s each on 8 vCPUs (AMD EPYC)."]}